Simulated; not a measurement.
{"formula": "Cr4Mn3", "space_group": "I4/mmm", "property": "altermagnetism and spin splitting", "method": {"name": "r²SCAN", "program": "dft", "known_error": "Its classing of a given order agreed with a second analysis for all 137 antiferromagnets in our tests, so it is as sure as the calculated order and structure."}, "notes": ["The remaining notes are on the crystal's structure and ground state.", "r²SCAN puts the magnetic metals Cr, Fe and Co too low in energy beside many of their compounds, so one that has been made can seem unstable, most of all where that element is among its competing phases.", "r²SCAN can give a metal moments that are too large, or that the real one lacks, and can choose the wrong order.", "r²SCAN's large moments on Cr or Mn made several metals' volumes over 5% too large in our tests."], "values": {"is_altermagnet": false, "largest_spin_moment_within_a_sphere_μB": 3.77}, "structure": {"cell": {"a": 2.978, "c": 22.146}, "sites": [["Cr", "4e", 0, 0, 0.1391], ["Cr", "4e", 0, 0, 0.43], ["Mn", "2a", 0, 0, 0], ["Mn", "4e", 0, 0, 0.2888]], "relaxed_in": "r²SCAN", "starting_structure": "a calculated one from the Alexandria database"}, "ground_state": {"method": "r²SCAN", "program": "dft", "energy_above_hull_meV_per_atom": 25, "magnetic_order": "antiferromagnetic"}, "notes_on_the_results": {"notes": ["In the calculated order, spins are opposed in all of the Cr1–Cr2 pairs at 2.60 Å and in all of the Cr2–Mn1 pairs at 2.61 Å. An element's sites are numbered as they come in the structure. The real crystal's pattern can be another.", "It isn't an altermagnet, since a translation takes one spin's atoms to the other's, which makes the two spins' bands the same at every k-point. None of the orders that were searched is one."]}}